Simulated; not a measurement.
{"formula": "La4Sb3N2", "space_group": "C2/m", "property": "orbital make-up of the electronic states", "method": {"name": "r²SCAN+rVV10, with Löwdin's projections of the states", "program": "our DFT code", "known_error": "In our tests on 61 crystals, our DFT code and VASP agreed within 0.05 eV on a centre and 1 point on a share nine times in ten, but another choice of orbitals often changes a share by 10 to 60% of itself, and typically moves a centre by 0.1 eV, or by 0.3 for an early metal's d and 0.7 for a metal's p."}, "notes": ["Our DFT code projects the states on free atoms' orbitals, made orthogonal by Löwdin's method, and our own script averages over energy, so counts and shares are approximate.", "A shell's centre is the mean energy of the middle 80% of its filled states, over all its element's atoms, and its marks are the means around their 10% and 90% points. Its count includes its share of the bonds, so a formally empty shell has one too.", "What a shell has below the lowest energy that is counted, as in the 2s bands of N, O and F, is left out, so its count can be short.", "Energies are from the Fermi level, and states are counted down to −12 eV, or −17 for Sb 5s. A shell may have gaps between its marks, so its centre is a mean and needn't be a level. Weight in a distant band can pull a mark far out, and the centre too.", "Densities of states are of both spins, and are converged to about 5%, except beside narrow peaks and in dips. Those at the Fermi level are averaged over about 0.1 eV, so beside a steep edge they take in its tail.", "The rest of the states lies in shells that aren't named, such as most elements' outer s, or in no orbital, as between the atoms. Most metals' empty p shells aren't projected on, so their neighbours' counts and shares take in part of that weight.", "The d shell of La is wide enough to take in part of the neighbours' states, so its weight in the filled states and at the Fermi level can be too high.", "The f shell of La is empty in the free atom, so its count is mixed in from other states, and its weight in the filled states and at the Fermi level depends much on the projection.", "These states are calculated without spin–orbit coupling, which would split Sb 5p."], "structure": {"cell": {"a": 14.603, "b": 4.323, "c": 10.299, "beta": 125.38}, "sites": [["La", "4i", 0.1221, 0, 0.3941], ["La", "4i", 0.305, 0, 0.8471], ["Sb", "2a", 0, 0, 0], ["Sb", "4i", 0.4136, 0, 0.3384], ["N", "4i", 0.3039, 0, 0.638]], "relaxed_in": "r²SCAN+rVV10", "starting_structure": "a calculated one from the Alexandria database"}, "values": {"filled_shells": {"La 5d": {"electrons_per_atom": 1.8, "centre_eV": -2.22, "lower_mark_eV": -8.2, "upper_mark_eV": -0.6}, "La 4f": {"electrons_per_atom": 0.2, "centre_eV": -1.36, "lower_mark_eV": -5.1, "upper_mark_eV": -0.2}, "Sb 5s": {"electrons_per_atom": 1.6, "centre_eV": -8.42, "lower_mark_eV": -9.9, "upper_mark_eV": -7.0}, "Sb 5p": {"electrons_per_atom": 3.6, "centre_eV": -1.53, "lower_mark_eV": -3.0, "upper_mark_eV": -0.3}, "N 2p": {"electrons_per_atom": 3.8, "centre_eV": -1.81, "lower_mark_eV": -2.5, "upper_mark_eV": -1.0}}, "states_at_the_fermi_level_per_eV_per_atom": 0.53, "mean_states_per_eV_per_atom_in_ranges_from_the_fermi_level": {"−1.5 to 0 eV": 0.82, "−0.3 to 0 eV": 0.66, "0 to 0.3 eV": 0.24, "0 to 1.5 eV": 0.23}, "shares_at_the_fermi_level_percent": {"Sb 5p": 62, "La 5d": 17, "N 2p": 11, "La 4f": 7, "the rest": 3}, "states_at_the_fermi_level_per_eV_per_atom_of_its_element": {"La 5d": 0.2, "La 4f": 0.079, "Sb 5s": 0.007, "Sb 5p": 1.0, "N 2p": 0.26}}, "ground_state": {"method": "r²SCAN+rVV10", "program": "our DFT code", "energy_above_hull_meV_per_atom": 88, "magnetic_order": "none"}, "notes_on_the_results": {"notes": ["Within 1.5 eV of the Fermi level the density of states, per eV and atom and averaged over about 0.1 eV, is highest (1.31) at the lower end of that range. Within 1.5 eV of the Fermi level it is lowest (0.086) at +0.65 eV."]}, "run_times": {"this_property": ["Our DFT code, r²SCAN+rVV10 single point with density of states (9 atoms, 9×9×9 k-mesh, 17×17×17 k-mesh for the density of states): 2.1 min on 16 vCPUs (AMD EPYC)."]}}